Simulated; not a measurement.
{"film": "amorphous In–Ga–Zn oxide (In:Ga:Zn = 3:1:2)", "defect": "an oxygen vacancy", "method": "Plane-wave PAW DFT in VASP 6.6.1, with the potentials In_d, Ga_d_GW, Zn, O and H, at 450 eV, in a periodic amorphous cell of about 72 metal atoms, made self-consistent at the one k-point (¼, ¼, ¼). Each run begins with a rough one in PBEsol, which in a charged cell gives a BRMIX warning, as it starts from neutral atoms. Every run is a single point at a structure that r²SCAN relaxed in our DFT code, in a cell that a learned potential had quenched. A defect's structure is a minimum from a search about one site. It needn't be the lowest there, nor its charge the stable one. The cell has one defect for about 100 O, and a uniform background cancels any charge. Its O are matched to the perfect film's by the least movement, which also names any vacant site, and a distance from the defect is from the nearest of that site and its H. r²SCAN and LAK are meta-GGAs, and HSE06 is a screened hybrid. A shift is a core electron's binding energy, as XPS sees it, less its element's mean in the perfect cell. An initial-state shift has no hole, and is that of the depth of r²SCAN's 1s level, for the metals too. A shift with the hole comes from the cost in total energy of taking an electron from one atom's O 1s, In 3d, Ga 2p or Zn 2p shell and out of the cell, while the valence electrons relax, without spin, and the atoms and the other core electrons are held. That cost less the 1s level's depth is set against its mean over eight O, or two atoms of that metal, drawn at random from the perfect cell, and the difference is added to the initial-state shift. A defect's cell is aligned with the perfect one on the levels of the half of the atoms that lie furthest from the defect. The atoms described are any hydroxyl's O, the nearest metal to any H on metal and, where electrons are trapped, the nearby metal or pair of metals whose spheres gain most s electrons in r²SCAN. Beside an H, those must also match the metals that hold the electrons in our DFT code. If that leaves no O or no metal, the most changed one is added, which is that within 4 Å whose 1s level the defect moves most, up or down. In, Ga and Zn count as bonded to O within 2.65, 2.35 and 2.5 Å, and to H within 2.45, 2.2 and 2.25, and H to O within 1.3.", "film's_making": "The film is modelled by 7 cubic, periodic and stoichiometric cells of 168 atoms, with no surface and no hydrogen of their own. A learned potential cooled each from a melt, at 10 K/ps from 1,900 to 700 K, at no pressure. 1 more of this film's cells was dropped for beginning to crystallise. r²SCAN relaxed the cells to zero pressure, though a cube keeps a shear stress of about 1 GPa, and aged them: it put a vacancy (neutral, and +2) or a proton at each O, or a hydride beside each metal atom, relaxed, undid that and relaxed again, and kept any form that was over 0.04 eV lower with no O–O or metal–metal bond. A wider search can still find lower ones. A sputtered or ALD film isn't made so, and its structure may differ.", "known_errors": "An initial-state shift can have the wrong sign beside a defect: in our first 450 or so defects, r²SCAN's hole added 0.4 to 1.0 eV at a hydroxyl, and took 0.3 to 1.0 eV from a metal with trapped electrons, 0.2 ± 0.1 from a hydride's metal and 0.1 ± 0.2 from an O beside a vacancy. Beside a charged defect that was alone, with no free carriers, the shifts would be roughly 0.2 eV higher for each positive charge and lower for each negative one, which can be 100% of them, and that isn't added. The few drawn atoms leave the zero of the shifts with a hole unsure by about 0.04 eV, or 8% of a shift of 0.5 eV. In five defects' cells, a cutoff of 600 eV or four k-points moved r²SCAN's shifts by at most 0.01 eV, or 2% of their mean size. Between gases, such shifts were within about 5% of those of PySCF with all electrons, though each metal had only two or three gases. No larger cell was tried, and no second code has repeated a film.", "lab_check": "Against hydroxyls' measured O 1s shifts in eight crystalline hydroxides and oxyhydroxides, r²SCAN's were 14% (0.16 eV) off on average, mostly too small, which passes our bar of 25%. LAK's and HSE06's were 12% off. In amorphous InGaZnO₄, ZnGa₂O₄ and ZnAl₂O₄, seven separations of O 1s from a metal's line, less the same in that metal's own oxide, were 92% (0.23 eV) off in r²SCAN, which misses that bar, though the sources themselves scatter by 0.1 to 0.3 eV. The shifts of metal–metal bonds in GaSe and InSe had the right sign and were 33% too small, but are too few for a test. No shift at a vacancy or a hydride was checked.", "series": "XPS shifts: oxygen vacancies in amorphous In–Ga–Zn oxide (In:Ga:Zn = 3:1:2)", "cell": {"name": "cell 6, site 148", "atoms_with_no_defect": "In36 Ga12 Zn24 O96", "side_Å": 12.86, "film's_density_g/cm³": 6.19}, "charge": "+2", "metals_about_the_vacant_site_in_the_perfect_film": "In3Ga", "atoms_within_4_Å_of_the_defect_or_described_below,_by_their_numbers_in_this_cell,_xyz_in_Å": "the vacant site: 0.00 0.00 0.00; O 95: -0.08 1.54 -0.78; Ga 46: -0.67 0.25 -2.06; In 28: 1.61 1.01 1.31; In 5: -1.66 1.68 0.63; In 25: -1.29 -2.03 0.54; O 151: -2.21 -0.26 1.19; O 75: -1.42 -1.38 -1.57; O 166: -0.24 1.51 2.18; O 142: 0.60 -2.82 0.14; O 132: 0.87 -0.12 -2.91; O 136: 3.02 0.49 -0.18; Zn 55: 2.52 -0.11 -1.99; O 99: 2.31 -0.88 2.08; In 7: -1.28 -0.04 3.32; O 117: -0.96 -2.22 2.74; Zn 68: 0.44 3.11 -1.87; In 30: 3.26 -1.77 0.44; O 97: -3.28 1.68 -0.76; O 161: 2.79 -2.10 -1.56; O 94: -2.01 0.99 -3.12; Ga 37: 1.38 -3.29 -1.52", "atoms": [{"line": "O 1s of atom 95", "is": "the most changed O within 4 Å", "neighbours_(and_how_many_O_each_metal_has)": "Ga at 1.90 Å (4 O), Zn at 1.98 Å (4 O), In at 2.13 Å (5 O)", "from_the_defect_Å": 1.72, "in_the_perfect_film": "Zn at 1.87 Å (4 O), Ga at 1.97 Å (5 O), In at 2.13 Å (6 O), In at 2.34 Å (7 O)", "moved_from_there_Å": 1.07, "initial-state_shift_in_r²SCAN_eV": 1.05, "of_which_the_change_from_the_perfect_film_eV": 0.92, "shift_with_the_hole_eV": {"r²SCAN": 1.0, "LAK": 1.04, "HSE06": 1.04}}, {"line": "In 3d of atom 28", "is": "the most changed metal within 4 Å", "neighbours": "O at 2.07, 2.11, 2.11 and 2.16 Å; nearest metal Zn at 3.16 Å", "from_the_defect_Å": 2.31, "in_the_perfect_film": "O at 2.13, 2.13, 2.17, 2.18 and 2.19 Å; nearest metal Zn at 3.21 Å", "moved_from_there_Å": 0.26, "initial-state_shift_in_r²SCAN_eV": 0.83, "of_which_the_change_from_the_perfect_film_eV": 0.61, "shift_with_the_hole_eV": {"r²SCAN": 0.68, "LAK": 0.71, "HSE06": 0.75}}], "other_atoms_within_4_Å": {"columns": "the atom (and its neighbours), its distance from the defect in Å, its initial-state shift in r²SCAN, and the change in that from the perfect film, in eV", "rows": ["Ga 46 (4 O, was 5 O) 2.18 0.11 0.40", "In 5 (5 O, was 6 O) 2.45 -0.01 0.42", "In 25 (5 O, was 6 O) 2.46 0.25 0.48", "O 151 (In3Zn) 2.52 0.24 0.64", "O 75 (In2Ga, was In3Ga) 2.53 0.32 0.36", "O 166 (In3Zn) 2.66 0.49 0.52", "O 142 (In2Ga) 2.89 0.46 0.35", "O 132 (GaZn2) 3.04 -0.11 0.15", "O 136 (In3Zn) 3.06 0.57 0.28", "Zn 55 (4 O) 3.21 0.14 0.12", "O 99 (In2Zn2) 3.24 0.50 0.11", "In 7 (6 O) 3.56 -0.25 0.17", "O 117 (In2Zn2) 3.65 -0.07 0.23", "Zn 68 (4 O) 3.65 0.53 0.18", "In 30 (5 O) 3.73 0.33 0.07", "O 97 (In4, was In4Zn) 3.76 0.13 0.47", "O 161 (InGaZn) 3.82 0.27 0.06", "O 94 (In2GaZn) 3.84 0.34 0.56", "Ga 37 (4 O) 3.88 0.41 0.12"]}, "initial-state_shifts_in_r²SCAN_of_the_cell's_95_O": {"mean_change_from_the_perfect_film_of_the_12_within_4_Å_eV": 0.39, "greatest_eV": {"here": 1.13, "at_the_same_sites_in_the_perfect_film": 1.0}, "number_over_+0.8_eV": {"here": 5, "at_the_same_sites_in_the_perfect_film": 3}}, "rough_addition_to_the_shifts_beside_the_defect_if_it_were_alone,_with_no_background_or_free_carriers,_as_a_point_charge_in_the_film's_calculated_static_permittivity_eV": 0.38, "mean_seconds_for_one_hole_on_16_vCPUs,_with_the_last_two_starting_from_r²SCAN's_orbitals": {"the start in PBEsol": 298, "r²SCAN": 430, "LAK": 520, "HSE06": 2726}, "run_times": ["r²SCAN ground state, with core levels and field gradients, in VASP, 2 runs (167 to 168 atoms): 373 to 914 s each on 16 vCPUs (Intel Xeon).", "single points with a core hole in r²SCAN, then LAK, then HSE06, in VASP, 2 runs (167 atoms): 3,894 to 4,054 s each on 16 vCPUs (AMD EPYC).", "LAK ground state, with core levels and field gradients, in VASP (167 atoms): 799 s on 16 vCPUs (AMD EPYC).", "HSE06 ground state, with core levels and field gradients, in VASP (167 atoms): 4,061 s on 16 vCPUs (AMD EPYC)."]}